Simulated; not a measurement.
{"material": "amorphous Zr₀.₈Ga₀.₂O₁.₉ on GaN", "family": "amorphous insulators on GaN and silicon carbide", "design": {"channel": "GaN", "host": "Zr", "guest": "Ga", "share": 0.2, "nitrogen": 0}, "what": "one cell of amorphous Zr₀.₈Ga₀.₂O₁.₉", "formula": "Ga8Zr32O76", "method": "Quenched from the melt with the learned potential PET-MAD, which also gave the vibrations, and relaxed with its cell in r²SCAN (our DFT code). The gap with vibrations is from one snapshot, so its difference from the gap at rest is noisy. A gap is at Γ. It passes over one filled level for every 20 anions, and up to as many empty ones that are spread over fewer than ten atoms. The optical permittivity is from r²SCAN in VASP.", "check_against_measurements": {"summary": "Barriers for holes were compared with 18 photoemission values from three groups, mostly of simple oxides on GaN. A change of insulator within one group's values was 0.63 eV off, against 1.03 eV for predicting no change, but among the metal oxides alone it was hardly better than predicting no change. Barriers for electrons failed the same check (1.6 eV off, no better than no change), and oxynitrides, the interface's own dipole and the other properties are unchecked.", "properties": {"barrier for holes": {"bar": "missed, with an error in a change of 0.63 eV, where 0.5 was allowed and predicting no change gives 1.03", "least_change_taken_as_resolved": "0.65 eV"}}, "failed": {"barrier for electrons": "an error in a change of 1.63 eV, against a bar of 0.50 and 1.60 for predicting no change"}}, "known_limit": "Against 12 measured cases on GaN and SiC, ten of this method's conduction edges were within about 0.8 eV, as often high as low. MgO's was about 3 eV too low, and that of an oxide of Al and Ti 1.5 eV too high. So a change in the barrier for electrons between insulators was no better than predicting none.", "caveats": ["By our own rule, a cell is partly crystallised if its cations' strongest Bragg peak is over half a perfect crystal's. Glassy ones have 0.15 to 0.4 of it, and some lie between.", "The hybrid's gaps of these glasses can miss those of real films by about 2 eV either way. Silica's is 9.9 eV against a measured 8.9 (Afanas'ev and Stesmans, 2000), and MgO's barriers on GaN are 2.3 eV for holes and 0.1 for electrons, against a measured 1.2 and 2.8 (Supardan and colleagues, 2019)."], "quench_ps": 14.7, "partly_crystallised": false, "density_g_cm3": 5.359, "optical_permittivity_zz": 4.413, "gap_ev": {"r2scan": 4.141, "hse06": 5.236, "dielectric_dependent_pbe0": 5.776, "dielectric_dependent_pbe0_with_vibrations": 5.611}, "cations": {"Ga": {"anions_around": 4.375, "median_bond_angstrom": 1.897}, "Zr": {"anions_around": 6.781, "median_bond_angstrom": 2.143}}, "largest_force_left_ev_angstrom": 0.036, "structure_from_learned_potential": {"lattice_angstrom": [[11.363, 0.0, 0.0], [0.0, 11.363, 0.0], [0.0, 0.0, 11.363]], "sites_fractional": [["O", 0.472, 0.4236, 0.41], ["O", 0.1992, 0.6703, 0.0074], ["O", 0.1692, 0.4273, 0.7226], ["O", 0.319, 0.8742, 0.6466], ["Zr", 0.4023, 0.9404, 0.7938], ["Zr", 0.3108, 0.6739, 0.3397], ["Ga", 0.5846, 0.539, 0.4046], ["Zr", 0.9924, 0.4118, 0.6642], ["O", 0.5324, 0.3303, 0.9561], ["O", 0.875, 0.5433, 0.6172], ["O", 0.6777, 0.5852, 0.2739], ["Zr", 0.7612, 0.0156, 0.8126], ["O", 0.0135, 0.7316, 0.8658], ["O", 0.736, 0.4131, 0.8466], ["Ga", 0.9691, 0.959, 0.1544], ["Zr", 0.8411, 0.5007, 0.2231], ["Ga", 0.9353, 0.156, 0.5973], ["O", 0.9725, 0.5032, 0.8229], ["O", 0.3616, 0.6677, 0.5224], ["Zr", 0.4961, 0.1954, 0.8369], ["O", 0.8394, 0.312, 0.6247], ["Zr", 0.3219, 0.3503, 0.3301], ["O", 0.3465, 0.3285, 0.8414], ["Zr", 0.3413, 0.3671, 0.0357], ["O", 0.1704, 0.4489, 0.9805], ["O", 0.0666, 0.2257, 0.6692], ["Zr", 0.3543, 0.0091, 0.3297], ["O", 0.4663, 0.0427, 0.9344], ["O", 0.0746, 0.4495, 0.5115], ["O", 0.1033, 0.6316, 0.674], ["O", 0.55, 0.342, 0.7114], ["O", 0.603, 0.9663, 0.2591], ["O", 0.2445, 0.4255, 0.1847], ["Zr", 0.4636, 0.8141, 0.5398], ["O", 0.3266, 0.273, 0.535], ["O", 0.4366, 0.5447, 0.9881], ["O", 0.8188, 0.835, 0.3595], ["O", 0.6034, 0.1286, 0.11], ["O", 0.86, 0.4129, 0.3728], ["Zr", 0.6544, 0.8023, 0.318], ["Zr", 0.1172, 0.5459, 0.1315], ["Zr", 0.5998, 0.0662, 0.5468], ["O", 0.4489, 0.0026, 0.4937], ["Zr", 0.0134, 0.7555, 0.3663], ["O", 0.4504, 0.8075, 0.934], ["O", 0.418, 0.1804, 0.3134], ["O", 0.6682, 0.9025, 0.9172], ["O", 0.5783, 0.6941, 0.4475], ["Zr", 0.5713, 0.5916, 0.1159], ["O", 0.2565, 0.5068, 0.4024], ["Zr", 0.7151, 0.2928, 0.9905], ["Zr", 0.7488, 0.0836, 0.2266], ["Zr", 0.7588, 0.2846, 0.4446], ["O", 0.3943, 0.8334, 0.3605], ["O", 0.685, 0.17, 0.8667], ["O", 0.4587, 0.3732, 0.1811], ["O", 0.7524, 0.0916, 0.4157], ["O", 0.812, 0.9425, 0.1416], ["Zr", 0.6496, 0.7497, 0.8203], ["Ga", 0.5355, 0.236, 0.2153], ["O", 0.5811, 0.586, 0.7353], ["Zr", 0.4534, 0.4796, 0.8004], ["O", 0.3781, 0.4623, 0.6391], ["Zr", 0.1368, 0.5767, 0.8537], ["O", 0.8911, 0.3615, 0.9921], ["O", 0.7142, 0.4644, 0.0867], ["O", 0.0333, 0.9128, 0.2969], ["O", 0.9446, 0.5756, 0.0739], ["Zr", 0.078, 0.0901, 0.3686], ["O", 0.7935, 0.0703, 0.639], ["O", 0.6878, 0.2691, 0.2757], ["O", 0.592, 0.2351, 0.5079], ["Zr", 0.9378, 0.702, 0.6967], ["Zr", 0.7186, 0.4778, 0.6814], ["O", 0.9495, 0.2241, 0.4421], ["O", 0.5607, 0.0536, 0.7197], ["Ga", 0.35, 0.685, 0.9526], ["O", 0.5918, 0.7715, 0.1474], ["O", 0.3849, 0.9593, 0.1456], ["O", 0.5258, 0.822, 0.7107], ["O", 0.0103, 0.396, 0.211], ["Zr", 0.8289, 0.5378, 0.9406], ["Ga", 0.0275, 0.362, 0.3814], ["Zr", 0.9855, 0.2497, 0.091], ["Ga", 0.177, 0.8826, 0.5681], ["Zr", 0.242, 0.0496, 0.0547], ["Zr", 0.8292, 0.9137, 0.5272], ["O", 0.6699, 0.4488, 0.5117], ["O", 0.9336, 0.7679, 0.532], ["O", 0.2417, 0.9485, 0.8896], ["O", 0.1098, 0.1695, 0.0103], ["Zr", 0.2477, 0.2619, 0.6904], ["O", 0.9244, 0.0101, 0.8634], ["O", 0.3366, 0.2, 0.0585], ["Zr", 0.2328, 0.5497, 0.5764], ["O", 0.2059, 0.0606, 0.2342], ["O", 0.9607, 0.1175, 0.2263], ["O", 0.7901, 0.8463, 0.7086], ["O", 0.6465, 0.8941, 0.4993], ["O", 0.6692, 0.6467, 0.9689], ["Ga", 0.4783, 0.3467, 0.557], ["O", 0.9298, 0.6261, 0.2926], ["O", 0.3136, 0.6097, 0.8055], ["O", 0.0727, 0.8801, 0.6921], ["O", 0.2122, 0.0012, 0.4549], ["Zr", 0.5445, 0.94, 0.0728], ["O", 0.1558, 0.6763, 0.2484], ["O", 0.4317, 0.6148, 0.2306], ["Zr", 0.065, 0.9032, 0.8683], ["O", 0.3442, 0.1231, 0.7486], ["O", 0.9803, 0.0162, 0.5129], ["O", 0.162, 0.7507, 0.467], ["O", 0.8189, 0.1786, 0.0802], ["O", 0.0839, 0.9345, 0.0497], ["O", 0.1589, 0.2609, 0.3549], ["O", 0.7909, 0.6379, 0.7889]]}, "structure_after_r2scan": {"lattice_angstrom": [[11.175, -0.079, 0.256], [-0.079, 11.298, -0.024], [0.256, -0.024, 11.524]], "sites_fractional": [["O", 0.4734, 0.4243, 0.4088], ["O", 0.1911, 0.6662, 0.0116], ["O", 0.1705, 0.4182, 0.7272], ["O", 0.3156, 0.8846, 0.6466], ["Zr", 0.4032, 0.9371, 0.7945], ["Zr", 0.3097, 0.6847, 0.3446], ["Ga", 0.5882, 0.5428, 0.407], ["Zr", 0.9928, 0.4044, 0.6658], ["O", 0.5269, 0.3308, 0.953], ["O", 0.882, 0.5377, 0.6193], ["O", 0.683, 0.5827, 0.2715], ["Zr", 0.7593, 0.0147, 0.8064], ["O", 0.0158, 0.727, 0.8672], ["O", 0.7366, 0.4098, 0.8461], ["Ga", 0.9648, 0.9576, 0.1581], ["Zr", 0.8381, 0.4868, 0.2186], ["Ga", 0.932, 0.1504, 0.5895], ["O", 0.9714, 0.5005, 0.8208], ["O", 0.3503, 0.6758, 0.5246], ["Zr", 0.4937, 0.1953, 0.8367], ["O", 0.8336, 0.3102, 0.6203], ["Zr", 0.323, 0.3638, 0.3209], ["O", 0.3405, 0.325, 0.8456], ["Zr", 0.3359, 0.3686, 0.036], ["O", 0.1597, 0.4405, 0.987], ["O", 0.054, 0.2167, 0.6739], ["Zr", 0.364, 0.0154, 0.3275], ["O", 0.4513, 0.044, 0.9417], ["O", 0.0807, 0.4351, 0.5157], ["O", 0.1143, 0.6236, 0.6736], ["O", 0.5499, 0.3381, 0.7131], ["O", 0.595, 0.9771, 0.2561], ["O", 0.2451, 0.4416, 0.1843], ["Zr", 0.4613, 0.8187, 0.5413], ["O", 0.3189, 0.2862, 0.5581], ["O", 0.4344, 0.5452, 0.9921], ["O", 0.8196, 0.8146, 0.3646], ["O", 0.6065, 0.1468, 0.1113], ["O", 0.867, 0.4218, 0.3782], ["Zr", 0.6524, 0.8107, 0.3122], ["Zr", 0.1083, 0.555, 0.1428], ["Zr", 0.6006, 0.0714, 0.5467], ["O", 0.4499, 0.0109, 0.4928], ["Zr", 0.0124, 0.7509, 0.3615], ["O", 0.4534, 0.8039, 0.9343], ["O", 0.4209, 0.1918, 0.3136], ["O", 0.6641, 0.9054, 0.9167], ["O", 0.5772, 0.6985, 0.4435], ["Zr", 0.5682, 0.586, 0.1182], ["O", 0.2554, 0.5133, 0.4009], ["Zr", 0.7147, 0.2868, 0.9897], ["Zr", 0.7478, 0.0934, 0.2228], ["Zr", 0.761, 0.291, 0.445], ["O", 0.4079, 0.8397, 0.3616], ["O", 0.6826, 0.1678, 0.8646], ["O", 0.4639, 0.3875, 0.1761], ["O", 0.746, 0.1048, 0.4054], ["O", 0.8032, 0.9359, 0.1603], ["Zr", 0.6468, 0.7472, 0.8212], ["Ga", 0.5431, 0.2554, 0.2195], ["O", 0.5852, 0.5854, 0.745], ["Zr", 0.4539, 0.4768, 0.8058], ["O", 0.3989, 0.4805, 0.6401], ["Zr", 0.1351, 0.5662, 0.8613], ["O", 0.8895, 0.3592, 0.9901], ["O", 0.7088, 0.4591, 0.0844], ["O", 0.0289, 0.9121, 0.2951], ["O", 0.9362, 0.5709, 0.0709], ["Zr", 0.0795, 0.0883, 0.3609], ["O", 0.7884, 0.0666, 0.6316], ["O", 0.7012, 0.2921, 0.2703], ["O", 0.5887, 0.2399, 0.5051], ["Zr", 0.9511, 0.6978, 0.6967], ["Zr", 0.7214, 0.4755, 0.684], ["O", 0.9507, 0.2213, 0.439], ["O", 0.5583, 0.0495, 0.7208], ["Ga", 0.3468, 0.6834, 0.9578], ["O", 0.593, 0.7746, 0.148], ["O", 0.3848, 0.9522, 0.1463], ["O", 0.5224, 0.8152, 0.7089], ["O", 0.0072, 0.3828, 0.2045], ["Zr", 0.8244, 0.5383, 0.9399], ["Ga", 0.0303, 0.3619, 0.3787], ["Zr", 0.9916, 0.2472, 0.0766], ["Ga", 0.1739, 0.8916, 0.5662], ["Zr", 0.2503, 0.0466, 0.0522], ["Zr", 0.8273, 0.8983, 0.5306], ["O", 0.6664, 0.4551, 0.5169], ["O", 0.9339, 0.7561, 0.5323], ["O", 0.2408, 0.9374, 0.8892], ["O", 0.1185, 0.1613, 0.9944], ["Zr", 0.2363, 0.2478, 0.7056], ["O", 0.9209, 0.0062, 0.8593], ["O", 0.3303, 0.2056, 0.0772], ["Zr", 0.2424, 0.5336, 0.5784], ["O", 0.2111, 0.0578, 0.232], ["O", 0.9624, 0.1194, 0.2193], ["O", 0.7811, 0.8457, 0.7066], ["O", 0.6465, 0.8995, 0.4952], ["O", 0.668, 0.6472, 0.971], ["Ga", 0.4789, 0.353, 0.5593], ["O", 0.9633, 0.6037, 0.277], ["O", 0.3144, 0.6048, 0.8149], ["O", 0.0657, 0.8735, 0.692], ["O", 0.2148, 0.0118, 0.4523], ["Zr", 0.5463, 0.9382, 0.0725], ["O", 0.167, 0.6917, 0.245], ["O", 0.4347, 0.619, 0.2372], ["Zr", 0.063, 0.8998, 0.8718], ["O", 0.343, 0.1174, 0.7555], ["O", 0.9783, 0.0087, 0.5074], ["O", 0.1595, 0.7716, 0.4558], ["O", 0.8255, 0.1671, 0.0671], ["O", 0.0797, 0.932, 0.0492], ["O", 0.1654, 0.2645, 0.3489], ["O", 0.795, 0.6393, 0.7898]]}, "run_times": ["r²SCAN and HSE06 on the channel's crystal in our DFT code (4 atoms): 11 s on 16 vCPUs (Intel Xeon).", "melt, quench and vibrations of the glass with PET-MAD, 6 runs (116 atoms): 1,118 to 2,377 s each on 4 vCPUs (AMD EPYC, Intel Xeon).", "r²SCAN relaxation of the glass in our DFT code, 6 runs (116 atoms): 289 to 874 s each on 16 vCPUs (AMD EPYC, Intel Xeon).", "levels of the glass in our DFT code, once with HSE06 and twice with dielectric-dependent PBE0, 6 runs (116 atoms): 383 to 644 s each on 16 vCPUs (AMD EPYC, Intel Xeon).", "melt and quench of the insulator on the channel with PET-MAD, 10 runs (293 atoms): 792 to 1,807 s each on 16 vCPUs (AMD EPYC, Intel Xeon).", "r²SCAN relaxation of the stack in our DFT code, 10 runs (383 atoms): 392 to 703 s each on 16 vCPUs (AMD EPYC, Intel Xeon)."]}